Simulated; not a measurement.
{"defect": "H in place of O", "place": "1.1 Å from the electrode's outer plane at interface 1", "stack": "amorphous Al₂O₃ between Ru(0001) electrodes", "series": ["H in place of O, in a stack of amorphous Al₂O₃ between Ru(0001) electrodes, by its depth", "Impurities in place of O at interface 1, in a stack of amorphous Al₂O₃ between Ru(0001) electrodes, by the element", "H in place of O at the interface, for amorphous Al₂O₃ between electrodes, by the electrode"], "model": "The clean cell has 215 atoms and an area of 95 Å², with sides of 9.8 and 9.8 Å. It repeats the electrode and the oxide with no vacuum, so it's a shorted capacitor with two interfaces, whose outer planes of metal are 18.9 Å apart. The electrode is 5 atomic planes of hcp Ru(0001). It has r²SCAN's lattice. The oxide has its exact formula, with no further oxygen for the electrode. So thin a glass lies partly in layers along the electrodes. The learned potential PET-MAD melted the oxide and cooled it over 19 ps to its bulk's density, with springs that kept the electrode whole and the layers from mixing. r²SCAN took the lowest of 3 such stacks, tried 14 local disturbances on it (none of the last round lowered it by over 0.06 eV), and relaxed its atoms and period. It is one model, and a real interface has many structures. A barrier comes from a straight line through the oxide's inner potentials, extended towards the metal, though in a glass they can bend. ", "method": "Plane-wave PAW DFT, with waves that fade out about a cutoff of 510 eV and end at 561, a shifted 2×2×1 k-mesh and 0.2 eV of Gaussian smearing, extrapolated to none. The meta-GGA r²SCAN relaxed all the atoms. The screened hybrid HSE06, the meta-GGA LAK and the GGA PBEsol are single points on its structures. Each functional's last run had a search for lower electronic states, and a free spin unless a note says otherwise. A hybrid gives the oxide the widest gap of these, and is the least suited to the metal. The learned potential PET-MAD relaxed 14 starts at this site. r²SCAN relaxed 3 of the resulting forms. Before r²SCAN's lowest form was chosen, another learned potential relaxed 64 distortions of the best so far, and r²SCAN relaxed 3 of the new forms that it gave. The lattice is the clean stack's. Every formation energy includes r²SCAN's step to a 4×4×1 mesh, which is −0.03 eV. The oxide's band edges are its bulk's in the same functional, lined up by the potential at its inner atoms. A glass's lie in the tails of its bands. The cell is neutral, so any charge on the defect comes from the electrodes, whose Fermi level sets it. Every value is for this cell's 10.5 × 10¹³ defects per cm², with no correction to a lone defect. Inside the oxide that density favours smaller charges, lowers a positive defect's levels and raises a negative one's. No value has vibrations or temperature.", "known_errors": "Against 10 measured barriers for electrons, in stacks with stoichiometric interfaces, HSE06 was 1.34 eV off on average (42% of their size), mostly too low. That failed our check, as it did no better between like cases than predicting no change. Against 8 measured barriers for electrons, in stacks with oxidised interfaces, HSE06 was 0.80 eV off on average (25% of their size), mostly too low. That failed our check, as it did no better between like cases than predicting no change. A defect's shift of the barrier had the measured sign in 9 of 9 cases in HSE06, as a median over sites, though 7 of those medians were under 0.1 eV. No formation energy or size of a shift was checked. Where this model's barriers differ from a real gate's, a defect inside the oxide can take another charge there, and its energy differs by about its charge times that. In r²SCAN, doubling the cell's area (at one k-point) lowered the formation energies of charged defects inside the oxide by 0.07 to 0.21 eV in HfO₂ (four cases, averaging 3.5% of their mean size) and by 0.4 to 0.5 eV in SiO₂ (three, 23%). It moved two in amorphous Al₂O₃ by −0.1 and +0.7 eV, the second of which had rebuilt the small cell's glass, and two at an interface by up to 0.06 eV. A harder search, from other random starts, agreed within 0.02 eV in 22 of 23 sampled cases, and lowered one O vacancy in a glass by 1.4 eV (23%). Both used only PET-MAD. Further starts from another learned potential lowered 5 of 50 cases by over 0.1 eV, by a median of 0.4 eV (19%) and up to 4.8, and the method says whether this case had those. No search annealed, so a lower form can still be missed, above all in a glass.", "notes": ["With a free spin HSE06 makes a false magnet of this electrode (0.30 μB on its average atom), so its values here have no spin."], "conventions": "A formation energy exchanges atoms with H₂ molecules and O₂ molecules. Edges and peaks count from the Fermi level, and the near atoms' places from the defect, with z rising through the oxide from interface 1 to 2. The barrier runs from the Fermi level to the oxide's conduction edge. The bands' shift fades towards a far electrode because the two are shorted. The barrier's shift follows that of the bands back to the nearer interface, and a positive one raises the electrode's effective work function. A peak is one in the density of Kohn–Sham states on the oxide's atoms near the defect, between −5 and +2.8 eV, and isn't a charge transition level. An orbital of both spins that lay wholly on those atoms would count as two states.", "the_site_in_the_clean_stack_in_r²SCAN": [{"atom": "O103", "bonds_angstrom": ["Al 1.74", "Al 1.79", "Ru 2.11"], "bader_charge": -1.57}], "agreement_of_the_functionals": {"formation_energy": "the same sign in all, with a spread of 0.54 eV, or 17% of its mean size", "shift_of_the_barrier": "the same sign in all, with a spread of 0.05 eV, or 10% of its mean size"}, "relaxed_structure": {"r²SCAN": {"bonds_angstrom": {"H216": {"Ru72": 1.81, "Ru73": 1.92}}, "broken_bonds_angstrom": {"Al115–O173": 2.99}, "largest_move_of_a_host_atom_angstrom": {"within 5 Å": 0.74, "beyond": 0.25}, "near_atoms_angstrom": {"H216": [0.0, 0.0, 0.0], "Ru72": [-0.29, 1.45, -1.05], "Ru73": [-1.03, -1.18, -1.11], "Ru69": [1.57, -0.53, -1.1], "Al137": [0.59, 2.22, 1.18], "Al209": [-1.18, 0.12, 2.61], "O173": [0.18, 1.25, 2.65], "O149": [-1.21, 1.84], "Ru61": [-3.0, 0.77, -1.13], "Ru68": [2.33, 2.08, -1.1], "Ru70": [0.81, -3.1, -1.11], "Al153": [-1.5, -2.8, 1.25], "Ru55": [1.16, 1.01, -3.15], "Ru59": [-1.46, 0.36, -3.2], "Ru56": [0.42, -1.59, -3.16], "O197": [2.39, 1.46], "O97": [-0.42, -0.82, 3.91]}}}, "other_minima_without_the_electronic_search": {"r²SCAN": [{"eV_higher": 0.03, "bonded_to": "one Ru"}, {"eV_higher": 0.47, "bonded_to": "one O"}, {"eV_higher": 0.53, "bonded_to": "three Ru"}]}, "electrons": {"HSE06": {"those_edges_as_the_layer_of_defects_shifts_them_eV": {"valence": -3.23, "conduction": 2.21}, "peaks_that_it_adds_in_that_gap": "none found", "bader_electrons_gained_by_the_electrode": 0.93, "bader_charges": {"H216": -0.3, "Ru72": -0.56, "Ru73": -0.05, "Ru69": 0.02}, "their_changes_from_the_clean_stack": {"Ru72": -0.71, "Ru73": -0.01, "Ru69": 0.02}, "shift_of_the_oxide's_bands_eV_by_distance_from_that_interface": {"4 Å": -0.22, "7 Å": -0.33, "10 Å": -0.28, "12 Å": -0.17, "15 Å": -0.08}}, "LAK": {"those_edges_as_the_layer_of_defects_shifts_them_eV": {"valence": -2.64, "conduction": 1.84}, "peaks_that_it_adds_in_that_gap": "none found", "bader_electrons_gained_by_the_electrode": 0.9, "bader_charges": {"H216": -0.38, "Ru72": -0.57, "Ru73": -0.02, "Ru69": 0.03}, "their_changes_from_the_clean_stack": {"Ru72": -0.72, "Ru73": 0.02, "Ru69": 0.04}, "spin_on_the_near_atoms_muB": 0.03, "shift_of_the_oxide's_bands_eV_by_distance_from_that_interface": {"4 Å": -0.22, "7 Å": -0.34, "10 Å": -0.28, "12 Å": -0.17, "15 Å": -0.08}}, "r²SCAN": {"those_edges_as_the_layer_of_defects_shifts_them_eV": {"valence": -2.52, "conduction": 1.85}, "peaks_that_it_adds_in_that_gap": [{"state": "filled", "states_on_the_near_atoms": 0.4, "mostly_on": ["H216", "Al137"]}], "bader_electrons_gained_by_the_electrode": 0.91, "bader_charges": {"H216": -0.32, "Ru72": -0.56, "Ru73": -0.04, "Ru69": 0.02}, "their_changes_from_the_clean_stack": {"Ru72": -0.72, "Ru73": 0.0, "Ru69": 0.03}, "spin_on_the_near_atoms_muB": 0.0, "shift_of_the_oxide's_bands_eV_by_distance_from_that_interface": {"4 Å": -0.22, "7 Å": -0.33, "10 Å": -0.28, "12 Å": -0.17, "15 Å": -0.08}}, "PBEsol": {"those_edges_as_the_layer_of_defects_shifts_them_eV": {"valence": -2.18, "conduction": 1.43}, "peaks_that_it_adds_in_that_gap": "none found", "bader_electrons_gained_by_the_electrode": 0.86, "bader_charges": {"H216": -0.27, "Ru72": -0.52, "Ru73": -0.05, "Ru69": 0.01}, "their_changes_from_the_clean_stack": {"Ru72": -0.66, "Ru73": -0.01, "Ru69": 0.01}, "spin_on_the_near_atoms_muB": 0.0, "shift_of_the_oxide's_bands_eV_by_distance_from_that_interface": {"4 Å": -0.2, "7 Å": -0.3, "10 Å": -0.25, "12 Å": -0.15, "15 Å": -0.07}}}, "run_times": ["search of the defect's forms with the learned potential PET-MAD (215 atoms): 243 s on 16 vCPUs (AMD EPYC).", "relaxation with r²SCAN, 7 runs (215 atoms): 51 to 305 s each on 16 vCPUs (AMD EPYC, AMD EPYC 9755, Intel Xeon, Intel Xeon Platinum 8488C).", "single point with r²SCAN, 4 runs (215 atoms): 232 to 1,445 s each on 16 vCPUs (AMD EPYC, Intel Xeon Platinum 8259CL, Intel Xeon Platinum 8488C).", "relaxations with a learned potential, and not DFT (215 atoms): 9 s on one shared H100.", "single point with HSE06 (215 atoms): 897 s on one H200.", "single point with HSE06 (215 atoms): 46 s on one H100.", "single point with HSE06 (215 atoms): 3,011 s on 32 vCPUs (AMD EPYC 9755).", "single point with LAK, 2 runs (215 atoms): 1,353 to 2,097 s each on 16 vCPUs (AMD EPYC).", "single point with PBEsol, 2 runs (215 atoms): 260 to 964 s each on 16 vCPUs (AMD EPYC, Intel Xeon)."]}